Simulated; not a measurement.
{"formula": "ScFeRh4Ga2", "space_group": "P4/mmm", "property": "electric field gradients and quadrupole couplings", "method": {"name": "r²SCAN", "program": "dft", "known_error": "In our tests on 74 crystals, none a known magnet or with a U, 83 quadrupole couplings lay typically 10% from the measured ones, but small ones can be far off, and in four salts with nearly degenerate d orbitals Fe's Mössbauer splittings were mostly 1.6 to 3 times too large."}, "notes": ["The gradients are for atoms at rest. Vzz is the tensor's principal value of largest size. A coupling is the size of eQVzz/h, for the isotope's tabulated quadrupole moment Q (Stone, IAEA, INDC(NDS)-0833, 2021). A site's number counts its element's sites in the structure's order.", "The gradients are those of the magnetic state, whose order, uneven filling of the orbitals or slight distortion can give a site a gradient or an asymmetry that the structure's symmetry forbids. Where it makes a site's atoms differ, the largest is given. An NQR line leaves out the hyperfine field of that order, which would split it.", "The remaining notes are on the crystal's structure and ground state.", "r²SCAN can give a metal moments that are too large, or that the real one lacks, and can choose the wrong order."], "caution": "Some of these results are doubtful; see the notes after them.", "structure": {"cell": {"a": 4.291, "c": 6.113}, "sites": [["Sc", "1a", 0, 0, 0], ["Fe", "1d", 0.5, 0.5, 0.5], ["Rh", "4i", 0, 0.5, 0.2614], ["Ga", "1b", 0, 0, 0.5], ["Ga", "1c", 0.5, 0.5, 0]], "relaxed_in": "r²SCAN", "starting_structure": "a calculated one from the Open Quantum Materials Database"}, "values": {"sites": {"Sc": {"Vzz_1e21_V_per_m2": 0.21, "asymmetry": 0.0, "isotope": "45Sc", "quadrupole_coupling_size_MHz": 1.13, "highest_NQR_line_MHz": 0.243}, "Fe": {"Vzz_1e21_V_per_m2": 2.51, "asymmetry": 0.0}, "Rh": {"Vzz_1e21_V_per_m2": 1.8, "asymmetry": 0.39}, "Ga1": {"Vzz_1e21_V_per_m2": -1.25, "asymmetry": 0.0, "Vzz_axis": "along c", "isotope": "69Ga", "quadrupole_coupling_size_MHz": 5.17, "highest_NQR_line_MHz": 2.59}, "Ga2": {"Vzz_1e21_V_per_m2": 1.77, "asymmetry": 0.0, "Vzz_axis": "along c", "isotope": "69Ga", "quadrupole_coupling_size_MHz": 7.32, "highest_NQR_line_MHz": 3.66}}}, "ground_state": {"method": "r²SCAN", "program": "dft", "energy_above_hull_meV_per_atom": 0, "magnetic_order": "antiferromagnetic"}, "notes_on_the_results": {"notes": ["At Ga1, a coarser mesh of k-points changes the gradient by 5%.", "By Löwdin's projections, Ga1's p orbital along the axis of Vzz holds 0.81 electrons, and the two across it 0.82 each on average; Ga2's p orbital along the axis of Vzz holds 0.83 electrons, and the two across it 0.84 each on average. These counts move charge from anions to cations, so they compare only between sites with like neighbours, and to about 0.03 electron. In our tests an imbalance of under 0.2 electron followed the gradient poorly.", "At Sc, Fe and Rh, a coarser mesh of k-points may change the gradient by up to a quarter, or by 0.04 × 10²¹ V/m² where it is small."]}, "run_times": {"this_property": ["r²SCAN single point with electric field gradients, 2 runs (16 atoms, spin-polarised): 39 s (384 k-points) and 63 s (864 k-points) on 16 vCPUs (AMD EPYC).", "r²SCAN single point (16 atoms, 384 k-points, spin-polarised): 41 s on 16 vCPUs (AMD EPYC).", "Together these used 38 vCPU-minutes."]}}